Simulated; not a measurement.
{"material": "amorphous Ge₂₀Te₅₈S₂₂", "nominal_atomic_percent": {"Ge": 20.0, "S": 22.0, "Te": 58.0}, "how_its_cells_were_made": "A learned potential (a NEP) cooled 6 melts of about 100 atoms (starting temperature 1200 K) at 0.7 K/ps, under 0.3 GPa, and another, PET-MAD, annealed them. VASP, in r²SCAN+rVV10 without spin, then relaxed each glass's atoms and volume at 0 K. The melts were cooled under a load, which was chosen to bring six trial glasses near their measured densities. So fast a quench leaves more disorder than a real glass has, and the composition may really crystallise or unmix.", "cell": "Number 4 of 6. One cell's values scatter about the glass's.", "atoms_in_the_cell": {"Ge": 20, "S": 22, "Te": 58}, "structure": {"method": "A learned potential's quench, last relaxed in r²SCAN+rVV10 by our DFT code.", "cubic_cell_side_angstrom": 14.869, "positions_angstrom": {"Ge": [[6.15, 6.41, 10.06], [13.85, 13.63, 8.25], [1.64, 3.08, 4.78], [14.29, 11.64, 10.78], [14.04, 0.82, 3.5], [4.61, 5.97, 14.59], [13.96, 1.28, 0.19], [11.62, 7.38, 6.67], [5.57, 2.55, 14.04], [14.08, 8.53, 13.49], [5.41, 8.7, 12.63], [11.12, 5.42, 8.28], [6.4, 9.75, 9.4], [4.49, 3.84, 2.37], [9.13, 4.53, 10.89], [14.16, 5.42, 5.71], [0.92, 0.41, 11.0], [10.41, 4.85, 5.12], [2.15, 2.36, 13.84], [5.65, 6.88, 2.94]], "S": [[10.3, 7.05, 4.87], [9.54, 4.3, 7.09], [14.81, 1.73, 5.4], [14.34, 2.49, 2.0], [5.43, 4.91, 4.07], [3.13, 5.21, 1.22], [0.92, 5.12, 4.17], [12.51, 4.1, 4.88], [7.11, 7.77, 8.59], [6.44, 6.61, 0.82], [14.73, 11.59, 8.43], [6.84, 7.11, 12.08], [4.82, 4.39, 13.01], [10.13, 6.36, 10.07], [3.59, 7.67, 13.54], [7.07, 4.38, 9.94], [4.62, 9.76, 10.8], [1.72, 2.38, 11.49], [0.94, 0.32, 14.32], [13.65, 7.59, 5.67], [6.23, 3.01, 1.26], [4.08, 0.96, 13.9]], "Te": [[14.69, 10.83, 1.81], [3.67, 7.31, 6.89], [10.46, 10.04, 1.4], [11.15, 1.08, 6.22], [8.62, 10.48, 10.54], [4.54, 0.17, 8.87], [1.8, 9.23, 7.37], [11.35, 0.39, 2.93], [0.84, 10.22, 4.52], [12.28, 9.78, 10.57], [9.87, 7.4, 13.61], [12.47, 14.03, 0.68], [13.63, 6.25, 12.29], [12.04, 10.2, 13.36], [8.82, 3.69, 3.43], [7.86, 13.0, 11.34], [10.73, 2.9, 1.69], [7.4, 8.41, 4.08], [12.68, 3.5, 9.18], [5.34, 12.42, 13.92], [5.46, 10.28, 3.25], [6.77, 10.16, 14.3], [13.92, 7.54, 9.6], [3.01, 1.82, 2.94], [9.87, 13.36, 13.32], [3.93, 12.62, 1.42], [7.99, 12.3, 2.47], [13.24, 5.14, 0.16], [11.85, 13.95, 9.93], [0.22, 5.01, 8.11], [0.86, 13.83, 2.73], [5.7, 10.9, 7.17], [13.43, 14.71, 12.09], [8.71, 14.86, 5.64], [8.24, 14.5, 0.35], [2.43, 13.18, 11.47], [3.48, 8.25, 3.4], [1.91, 12.84, 5.1], [9.53, 10.83, 5.4], [10.8, 9.68, 7.56], [11.78, 10.84, 3.64], [7.1, 1.16, 9.07], [0.67, 0.69, 8.45], [3.24, 11.66, 7.98], [14.85, 8.1, 1.08], [8.45, 13.81, 8.2], [12.7, 13.64, 5.93], [1.12, 9.75, 12.07], [5.85, 14.04, 2.9], [7.84, 1.75, 13.1], [10.22, 2.3, 10.2], [3.1, 3.1, 6.91], [9.05, 4.61, 13.52], [11.1, 7.02, 1.1], [4.15, 0.63, 6.14], [3.64, 6.12, 9.46], [1.27, 12.01, 13.75], [12.84, 2.8, 13.32]]}}, "density": {"method": "The volume that VASP's r²SCAN+rVV10 gave after the learned potential's quench.", "known_error": "It was about 4% under the measured density in 32 chalcogenide glasses and films.", "g_per_cm3": 4.83}, "thermal_conductivity": {"method": "Calculated by the harmonic theory of Allen and Feldman, in r²SCAN+rVV10 without spin, by our plane-wave PAW DFT code. That relaxed the cell's atoms again at its volume, to 0.003 eV/Å, and found its force constants by perturbation theory, at 300 eV and Γ. They were interpolated to 4×4×4 wavevectors. The long-ranged forces of the Born charges are left out in this cell, where the filled and empty levels at that k-point, which may be a defect's, lie within 0.5 eV, and the levels there are smeared by 0.05 eV. A mode's diffusivity sums its couplings to the others by the heat flux, and we gave that sum's delta function a Gaussian's standard deviation of 0.35 meV, which is four spacings of the lower half of the modes. The modes have Bose–Einstein statistics, and the structure is frozen at every temperature. Anharmonicity, the long free paths of sound waves, any electrons' heat and a film's interfaces are left out.", "known_error": "It usually reads low, and it failed its check on changes. For about 35 chalcogenide glasses and films at room temperature, it gave a median of about 0.75 of the measured value, and 0.6 to 1.15 for eight in ten. Most bulk selenides read about 0.7, as did Ge₂Sb₂Te₅, the best-measured film, while one laboratory's films and two Te-rich glasses mostly read high. It followed the changes among bulk Ge–Ga–Se glasses, but among like tellurides it did worse than assuming none. Other temperatures are unchecked, and many such glasses soften or crystallise below 600 K.", "at_300_k_w_per_m_k": 0.125, "along_x_y_and_z_at_300_k_w_per_m_k": [0.114, 0.124, 0.137], "by_temperature_w_per_m_k": {"100 K": 0.117, "150 K": 0.122, "200 K": 0.124, "250 K": 0.125, "300 K": 0.125, "400 K": 0.126, "500 K": 0.126, "600 K": 0.126}}, "run_times": ["r²SCAN+rVV10 relaxation, perturbation theory and Allen–Feldman sums in our DFT code (100 atoms): 902 s on 16 vCPUs (AMD EPYC)."]}